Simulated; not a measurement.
{"formula": "LuAlB4", "space_group": "Pbam", "property": "optical response and colour of a metal", "method": {"name": "r²SCAN", "program": "dft", "known_error": "In our tests on 21 metals, its reflectance near 633 nm missed the measured one by 4 percentage points in the median, but by 19 to 28 in copper, TiN and AuAl₂, and in an earlier test by 38 in VN."}, "notes": ["The spectrum is that of independent particles, without local fields or spin–orbit coupling. The free electrons' damping isn't calculated, but taken as 0.1 eV. The transitions between bands are smeared by 0.1 eV, and their lifetimes, which would smooth peaks and dips, are left out.", "The lowest plasmon is taken as the first energy at which ε₁ rises through zero with an ε₂ under 2, or under 5 if that zero is sharp. The strongest peak of energy loss can lie far higher. Over 8 eV ε₁ often grazes zero, so the plasmon can be many eV wide, and another zero could have counted. Its energy hasn't been tested against measurement."], "structure": {"cell": {"a": 5.883, "b": 11.403, "c": 3.493}, "sites": [["Lu", "4g", 0.1303, 0.1503, 0], ["Al", "4g", 0.1382, 0.4102, 0], ["B", "4h", 0.0253, 0.6935, 0.5], ["B", "4h", 0.1146, 0.5476, 0.5], ["B", "4h", 0.1324, 0.9694, 0.5], ["B", "4h", 0.2084, 0.8126, 0.5]], "relaxed_in": "r²SCAN", "starting_structure": "a measured one from the Crystallography Open Database"}, "values": {"unscreened_plasma_energy_of_free_electrons_eV": 4.21, "least_unscreened_plasma_energy_over_polarisations_eV": 3.22, "polarisation_of_plasmon_and_onset": "along c", "lowest_plasmon_eV": 19.78, "interband_onset_eV": null, "reflectance_percent": {"450 nm": 43, "550 nm": 45, "633 nm": 49, "650 nm": 50}, "permittivity_at_633_nm": {"ε1": -0.8, "ε2": 10}, "interband_ε2": {"0.5 eV": 79, "0.75 eV": 45, "1 eV": 25, "1.25 eV": 18, "1.5 eV": 14, "2 eV": 9.6, "3 eV": 11, "5 eV": 9.4}, "plasmonic_quality_−ε1/ε2_at_633_nm": 0.08, "colour_CIELAB": {"L*": 74, "a*": 2, "b*": 3, "C*": 4}, "sunlight_absorbed_by_an_opaque_piece_percent": 45, "daylight_through_a_10_nm_film_percent": 36, "width_of_hyperbolic_range_eV": 0.07, "absorption_of_a_small_sphere_in_water_um2_per_um3": {"400 to 700 nm": 17, "700 to 1350 nm": 6.1}, "mean_interband_ε2_from_800_to_2500_nm": 32}, "ground_state": {"method": "r²SCAN", "program": "dft", "energy_above_hull_meV_per_atom": 0, "magnetic_order": "none"}, "notes_on_the_results": {"notes": ["A reflectance is a flat surface's at normal incidence, and the colour is that of its mirror reflection in daylight. They and ε are means over polarisations. The film is free-standing, and the sunlight is AM1.5G. The sphere is far smaller than the wavelength, and a value for a range is a mean over photon energy.", "The crystal is so anisotropic that the film is calculated from the whole tensor of ε, and not from its mean. The film's value is the daylight that passes through flat grains which are much wider than the wavelength, averaged over all their orientations, for unpolarised light that falls face on. A single crystal 10 nm thick would pass 31 to 41%, depending on its orientation. A film whose grains are far smaller than its thickness would pass 37%, by Bruggeman's effective medium. We haven't tested either model of the grains against a measured film, and grains of a size between them can give a value outside both.", "The free electrons' plasma energy is 4.21 eV (3.4 along a, 3.2 along b and 5.6 along c). The plasmon is given for light polarised along c, where the crystal conducts best. That polarisation's ε₁ first rises through zero at 3.89 eV, but with an ε₂ of 6.3 that is too damped to count as a plasmon. The lowest zero that is sharp, or has little loss, is the plasmon at 19.78 eV.", "Up to 8 eV, the mean ε₂ of the transitions between bands has a local peak of 11 at 3.5 eV. For light polarised along c, the ε₂ of the transitions between bands is already over 1 at 0.3 eV, the lowest energy that is looked at, so no onset is given. A clear window, in which it stays under 1 just above the plasmon, is looked for only where the plasmon lies under 5 eV.", "At 633 nm, by axis, ε is 5.8 + 7.9i along a, 6.0 + 12i along b and −14 + 10i along c. Depending on the polarisation, it reflects 32% along a, 40% along b and 76% along c, a contrast of 44 points.", "The absorption of a small sphere of it in water has no strong, clear peak between 0.5 and 5 eV, but rises to 39 μm² per μm³ by 5 eV. The sphere's plasmon needs ε₁ near −3.5 and a small ε₂.", "From 2.12 eV to 2.19 eV the crystal is hyperbolic: ε₁ is negative for one polarisation and positive for another, and in both larger in size than ε₂. The loss matters least at 2.17 eV, where ε is 8.3 + 7.9i along a, 5.4 + 12i along b and −9.2 + 8.8i along c. Its lower end is set by the positive ε₁, and just beyond it ε is 7.7 + 7.7i along a. Its upper end is set by the negative ε₁, and just beyond it ε is −8.8 + 8.9i along c."]}, "run_times": {"this_property": ["r²SCAN single point with independent-particle optics (24 atoms, 252 k-points, 126-point k-mesh for the optics, 182 bands, k·p interpolation between the k-points): 52 s on 16 vCPUs (AMD EPYC)."]}}